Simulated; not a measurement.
{"formula": "BaRh2In2", "space_group": "Fddd", "property": "electric field gradients and quadrupole couplings", "method": {"name": "r²SCAN", "program": "dft", "known_error": "In our tests on 74 crystals, 83 quadrupole couplings of various elements lay typically 10% from the measured ones, and within 25% four times in five, though small ones can be far off."}, "notes": ["The gradients are for atoms at rest. Vzz is the tensor's principal value of largest size. A coupling is the size of eQVzz/h, for the isotope's tabulated quadrupole moment Q (Stone, IAEA, INDC(NDS)-0833, 2021).", "Spin–orbit coupling is left out, which can move the gradients at and beside In. In our tests it moved some heavy elements' by next to nothing, and Bi's in Bi₂Se₃ by over half."], "caution": "Some of these results are doubtful; see the notes after them.", "values": {"sites": {"Ba": {"Vzz_1e21_V_per_m2": -10.3, "asymmetry": 0.75, "isotope": "137Ba", "quadrupole_coupling_size_MHz": 58.6, "highest_NQR_line_MHz": 31.9}, "Rh": {"Vzz_1e21_V_per_m2": 6.86, "asymmetry": 0.25}, "In": {"Vzz_1e21_V_per_m2": 20.9, "asymmetry": 0.66, "Vzz_axis": "at 88° to its shortest bond (to Rh)", "isotope": "115In", "quadrupole_coupling_size_MHz": 391, "highest_NQR_line_MHz": 62.8}}}, "structure": {"origin_choice": 2, "cell": {"a": 5.987, "b": 11.534, "c": 14.373}, "sites": [["Ba", "8a", 0.125, 0.125, 0.125], ["Rh", "16g", 0.125, 0.125, 0.5137], ["In", "16f", 0.125, 0.4417, 0.125]], "relaxed_in": "r²SCAN", "starting_structure": "a calculated one from the Alexandria database"}, "ground_state": {"method": "r²SCAN", "program": "dft", "energy_above_hull_meV_per_atom": 10, "magnetic_order": "none"}, "notes_on_the_results": {"notes": ["By Löwdin's projections, In's p orbital along the axis of Vzz holds 0.56 electrons, and the two across it 0.73 each on average. These counts move charge from anions to cations, so they compare only between sites with like neighbours, and to about 0.03 electron. In our tests an imbalance of under 0.2 electron followed the gradient poorly.", "At Ba and Rh, a coarser mesh of k-points may change the gradient by up to a quarter, or by 0.04 × 10²¹ V/m² where it is small.", "The remaining notes are on the crystal's structure and ground state.", "The ground state's bands, in r²SCAN, touch or overlap only slightly, and that functional can close a real gap."]}, "run_times": {"this_property": ["r²SCAN single point with electric field gradients, 2 runs (10 atoms): 17 s (864 k-points) and 32 s (1,620 k-points) on 16 vCPUs (AMD EPYC).", "r²SCAN single point (10 atoms, 480 k-points): 14 s on 16 vCPUs (AMD EPYC).", "Together these used 17 vCPU-minutes."]}}